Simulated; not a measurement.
{"film": "amorphous In–Zn oxide (In:Zn = 1:5)", "defect": "two H in an oxygen vacancy", "method": "Plane-wave PAW DFT in VASP 6.6.1, with the potentials In_d, Ga_d_GW, Zn, O and H, at 450 eV, in a periodic amorphous cell of about 72 metal atoms, made self-consistent at the one k-point (¼, ¼, ¼). Each run begins with a rough one in PBEsol, which in a charged cell gives a BRMIX warning, as it starts from neutral atoms. Every run is a single point at a structure that r²SCAN relaxed in our DFT code, in a cell that a learned potential had quenched. A defect's structure is a minimum from a search about one site. It needn't be the lowest there, nor its charge the stable one. The cell has one defect for about 100 O, and a uniform background cancels any charge. Its O are matched to the perfect film's by the least movement, which also names any vacant site, and a distance from the defect is from the nearest of that site and its H. r²SCAN and LAK are meta-GGAs, and HSE06 is a screened hybrid. A shift is a core electron's binding energy, as XPS sees it, less its element's mean in the perfect cell. An initial-state shift has no hole, and is that of the depth of r²SCAN's 1s level, for the metals too. A shift with the hole comes from the cost in total energy of taking an electron from one atom's O 1s, In 3d, Ga 2p or Zn 2p shell and out of the cell, while the valence electrons relax, without spin, and the atoms and the other core electrons are held. That cost less the 1s level's depth is set against its mean over eight O, or two atoms of that metal, drawn at random from the perfect cell, and the difference is added to the initial-state shift. A defect's cell is aligned with the perfect one on the levels of the half of the atoms that lie furthest from the defect. The atoms described are any hydroxyl's O, the nearest metal to any H on metal and, where electrons are trapped, the nearby metal or pair of metals whose spheres gain most s electrons in r²SCAN. Beside an H, those must also match the metals that hold the electrons in our DFT code. If that leaves no O or no metal, the most changed one is added, which is that within 4 Å whose 1s level the defect moves most, up or down. In, Ga and Zn count as bonded to O within 2.65, 2.35 and 2.5 Å, and to H within 2.45, 2.2 and 2.25, and H to O within 1.3.", "film's_making": "The film is modelled by 6 cubic, periodic and stoichiometric cells of 150 atoms, with no surface and no hydrogen of their own. A learned potential cooled each from a melt, at 30 K/ps from 1,900 to 700 K, at no pressure. Most compositions were cooled more slowly, but those like this one then tend to crystallise. 2 more of this film's cells were dropped for beginning to crystallise. r²SCAN relaxed the cells to zero pressure, though a cube keeps a shear stress of about 1 GPa, and aged them: it put a vacancy (neutral, and +2) or a proton at each O, or a hydride beside each metal atom, relaxed, undid that and relaxed again, and kept any form that was over 0.04 eV lower with no O–O or metal–metal bond. A wider search can still find lower ones. A sputtered or ALD film isn't made so, and its structure may differ.", "known_errors": "An initial-state shift can have the wrong sign beside a defect: in our first 450 or so defects, r²SCAN's hole added 0.4 to 1.0 eV at a hydroxyl, and took 0.3 to 1.0 eV from a metal with trapped electrons, 0.2 ± 0.1 from a hydride's metal and 0.1 ± 0.2 from an O beside a vacancy. Beside a charged defect that was alone, with no free carriers, the shifts would be roughly 0.2 eV higher for each positive charge and lower for each negative one, which can be 100% of them, and that isn't added. The few drawn atoms leave the zero of the shifts with a hole unsure by about 0.04 eV, or 8% of a shift of 0.5 eV. In five defects' cells, a cutoff of 600 eV or four k-points moved r²SCAN's shifts by at most 0.01 eV, or 2% of their mean size. Between gases, such shifts were within about 5% of those of PySCF with all electrons, though each metal had only two or three gases. No larger cell was tried, and no second code has repeated a film.", "lab_check": "Against hydroxyls' measured O 1s shifts in eight crystalline hydroxides and oxyhydroxides, r²SCAN's were 14% (0.16 eV) off on average, mostly too small, which passes our bar of 25%. LAK's and HSE06's were 12% off. In amorphous InGaZnO₄, ZnGa₂O₄ and ZnAl₂O₄, seven separations of O 1s from a metal's line, less the same in that metal's own oxide, were 92% (0.23 eV) off in r²SCAN, which misses that bar, though the sources themselves scatter by 0.1 to 0.3 eV. The shifts of metal–metal bonds in GaSe and InSe had the right sign and were 33% too small, but are too few for a test. No shift at a vacancy or a hydride was checked.", "series": "XPS shifts: pairs of H in oxygen vacancies in amorphous In–Zn oxide (In:Zn = 1:5)", "cell": {"name": "cell 3, site 128", "atoms_with_no_defect": "In12 Zn60 O78", "side_Å": 12.24, "film's_density_g/cm³": 5.92}, "charge": "+2", "hydrogen_is": "one H on metal and a hydroxyl", "metals_about_the_vacant_site_in_the_perfect_film": "In2Zn2", "atoms_within_4_Å_of_the_defect_or_described_below,_by_their_numbers_in_this_cell,_xyz_in_Å": "the vacant site: -0.17 0.00 -0.31; H 149: 0.00 0.00 0.00; H 150: -1.07 0.99 -2.36; O 100: -1.60 0.13 -2.18; O 105: -0.33 2.21 -2.78; Zn 48: 0.13 -1.33 1.04; Zn 31: 0.59 1.64 0.19; Zn 25: -0.99 -1.00 -3.63; In 11: -2.69 0.44 -0.51; Zn 56: -1.02 2.18 -4.63; O 112: 0.92 1.60 2.10; O 107: 2.05 1.56 -1.11; In 2: 2.18 -0.38 -1.88; O 137: -0.51 0.29 -5.06; Zn 46: -0.67 3.78 -1.78; O 99: -1.70 -1.66 1.73; O 86: -2.32 1.37 1.27; O 80: 0.70 -1.70 -2.63; O 145: 2.76 -1.36 -0.10; O 109: -2.87 2.90 -4.09; O 118: 0.30 -3.15 0.30; O 87: 1.35 -1.24 2.62; Zn 41: -0.28 -3.02 -1.58; In 3: 1.64 2.71 -3.16; O 139: -4.29 1.37 -1.51; Zn 19: -0.89 2.13 2.57; O 72: -0.09 3.51 0.09; Zn 44: 3.08 -0.59 1.73; Zn 40: -2.50 -0.11 2.61; Zn 47: -4.42 2.43 -3.12; Zn 27: 0.87 0.33 3.66; O 76: -2.28 -3.10 -1.21; O 89: 2.56 0.80 -3.71; Zn 54: 1.49 0.17 -5.23; Zn 22: 2.24 -3.24 0.24; Zn 14: -3.00 -2.69 0.55", "atoms": [{"line": "O 1s of atom 100", "is": "a hydroxyl's O", "neighbours_(and_how_many_O_each_metal_has)": "Zn at 1.94 Å (4 O), In at 2.02 Å (4 O); H at 1.025 Å", "from_the_defect_Å": 1.02, "in_the_perfect_film": "Zn at 1.94 Å (4 O), Zn at 2.02 Å (4 O), Zn at 2.10 Å (4 O), In at 2.11 Å (5 O)", "moved_from_there_Å": 0.89, "initial-state_shift_in_r²SCAN_eV": 0.21, "of_which_the_change_from_the_perfect_film_eV": 0.19, "shift_with_the_hole_eV": {"r²SCAN": 0.83, "LAK": 0.97, "HSE06": 0.89}}, {"line": "Zn 2p of atom 48", "is": "the nearest metal to an H on metal", "neighbours": "O at 1.98, 1.98 and 2.00 Å; H at 1.69 Å; nearest metal Zn at 2.92 Å", "from_the_defect_Å": 1.69, "in_the_perfect_film": "O at 1.98, 1.98, 1.99 and 2.00 Å; nearest metal Zn at 2.94 Å", "moved_from_there_Å": 0.07, "initial-state_shift_in_r²SCAN_eV": 0.4, "of_which_the_change_from_the_perfect_film_eV": 0.57, "shift_with_the_hole_eV": {"r²SCAN": 0.14, "LAK": 0.14, "HSE06": 0.12}}], "other_atoms_within_4_Å": {"columns": "the atom (and its neighbours), its distance from the defect in Å, its initial-state shift in r²SCAN, and the change in that from the perfect film, in eV", "rows": ["O 105 (InZn2) 1.49 -0.34 0.08", "Zn 31 (3 O and 1 H, was 4 O) 1.76 0.48 0.63", "Zn 25 (4 O) 2.36 0.03 -0.15", "In 11 (4 O, was 5 O) 2.52 0.58 0.20", "Zn 56 (5 O, was 4 O) 2.57 -0.16 0.07", "O 112 (Zn4) 2.80 -0.36 -0.03", "O 107 (In2Zn2) 2.80 0.34 0.38", "In 2 (5 O) 2.85 0.36 0.04", "O 137 (Zn4) 2.85 0.16 -0.04", "Zn 46 (4 O) 2.88 -0.40 -0.07", "O 99 (Zn4) 2.94 0.16 0.07", "O 86 (InZn3) 2.98 0.50 0.23", "O 80 (InZn3) 3.01 0.39 -0.18", "O 145 (InZn3) 3.07 0.35 0.03", "O 109 (Zn4) 3.15 -0.17 -0.20", "O 118 (Zn4) 3.18 -0.03 -0.02", "O 87 (Zn4) 3.19 0.02 -0.06", "Zn 41 (4 O) 3.28 -0.14 -0.11", "In 3 (6 O) 3.31 -0.15 0.20", "O 139 (InZn3) 3.36 0.23 0.25", "Zn 19 (4 O) 3.45 -0.11 0.00", "O 72 (InZn3) 3.51 -0.01 0.07", "Zn 44 (4 O) 3.58 0.36 -0.12", "Zn 40 (4 O) 3.61 0.23 0.04", "Zn 47 (4 O) 3.73 0.18 0.31", "Zn 27 (4 O) 3.78 -0.05 -0.11", "O 76 (InZn3) 3.86 -0.08 -0.10", "O 89 (In3Zn) 3.87 0.19 0.07", "Zn 54 (4 O) 3.93 0.02 -0.10", "Zn 22 (4 O) 3.94 0.06 -0.12", "Zn 14 (4 O) 4.00 -0.08 0.04"]}, "initial-state_shifts_in_r²SCAN_of_the_cell's_76_O_other_than_a_hydroxyl's": {"mean_change_from_the_perfect_film_of_the_15_within_4_Å_eV": 0.04, "greatest_eV": {"here": 0.6, "at_the_same_sites_in_the_perfect_film": 0.75}, "number_over_+0.8_eV": {"here": 0, "at_the_same_sites_in_the_perfect_film": 0}}, "rough_addition_to_the_shifts_beside_the_defect_if_it_were_alone,_with_no_background_or_free_carriers,_as_a_point_charge_in_the_film's_calculated_static_permittivity_eV": 0.46, "mean_seconds_for_one_hole_on_16_vCPUs,_with_the_last_two_starting_from_r²SCAN's_orbitals": {"the start in PBEsol": 146, "r²SCAN": 226, "LAK": 252, "HSE06": 1654}, "run_times": ["r²SCAN ground state, with core levels and field gradients, in VASP, 2 runs (150 to 151 atoms): 383 to 452 s each on 16 vCPUs (AMD EPYC).", "single points with a core hole in r²SCAN, then LAK, then HSE06, in VASP, 2 runs (151 atoms): 2,004 to 2,557 s each on 16 vCPUs (AMD EPYC, Intel Xeon).", "LAK ground state, with core levels and field gradients, in VASP (151 atoms): 453 s on 16 vCPUs (AMD EPYC).", "HSE06 ground state, with core levels and field gradients, in VASP (151 atoms): 1,461 s on 16 vCPUs (AMD EPYC)."]}